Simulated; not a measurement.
{"formula": "Ni8AlSi2", "space_group": "Immm", "property": "Bader charges", "method": {"name": "r²SCAN, with Bader's analysis of the density", "program": "our DFT code", "known_error": "In our tests on over 100 crystals, our DFT code's and VASP's mean charges of an element differed by 0.01 e in the median, and by about 0.3 e at most, in perchlorates, where our DFT code's match a calculation with all the electrons."}, "notes": ["Sites are numbered by element in the order of the structure's list, and are given only where an element's atoms differ by 0.05 e or more.", "A Bader charge is not an oxidation state: in a salt it's usually smaller, and in an alloy it also counts how the atoms share the space.", "Our own script averages the atoms' charges, and gives any maximum of the density on a bond between two like atoms of a non-metal or metalloid to those atoms.", "Electrons between the atoms, as in an electride, count as an atom's unless the density has a maximum there."], "structure": {"cell": {"a": 3.645, "b": 6.216, "c": 10.685}, "sites": [["Ni", "4g", 0, 0.3007, 0], ["Ni", "4i", 0, 0, 0.1499], ["Ni", "8l", 0, 0.2211, 0.337], ["Al", "2b", 0, 0.5, 0.5], ["Si", "4j", 0.5, 0, 0.3117]], "relaxed_in": "r²SCAN", "starting_structure": "a calculated one from the Alexandria database"}, "values": {"mean_charges_e": {"Ni": -0.38, "Al": 2.04, "Si": 0.51}, "charges_of_unlike_sites_e": {"Ni1": -0.28, "Ni2": -0.43, "Ni3": -0.41}, "mean_basin_volumes_Å3": {"Ni": 11.9, "Al": 5.0, "Si": 10.4}}, "ground_state": {"method": "r²SCAN", "program": "our DFT code", "energy_above_hull_meV_per_atom": 35, "magnetic_order": "none"}, "run_times": {"this_property": ["Our DFT code, r²SCAN single point with Bader charges (11 atoms, 768 k-points): 54 s on 4 vCPUs (AMD EPYC)."]}}